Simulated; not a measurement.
{"material": "amorphous SiO₂/largely crystalline HfO₂ with an oxide layer of Tb, at 10.9×10¹⁴ cations/cm²", "family": "thinner and thicker dipole layers between amorphous silica and largely crystalline hafnia", "design": {"dopant": "Tb", "codopant": null, "share": 50, "cations": 12}, "added_cations_1e14_per_cm2": {"Tb": 10.88}, "method": "Learned potentials made this structure. NEP89 quenched the two films, and PET-MAD relaxed them, and then, with every mass set to 25 u, melted the middle of the stack at 5000 K, held it at 3200 K for 4.5 ps, cooled it to 1400 K in 9 ps and then to 100 K, and relaxed it. r²SCAN in our DFT code at 500 eV (PAW, Γ point, dipole correction) then relaxed it for up to 12 steps, towards 0.12 eV/Å. Atoms tagged 0 stayed where the potentials put them, and those tagged 2 moved as one body. The undoped stacks' and crystalline oxides' values were calculated beforehand in our DFT code, with the same PAW files. A threshold shift is the vacuum step of a blank, which is the same stack with a layer of HfO₂, less this stack's. The learned potential is poor for open 4f shells, so it melted Y in place of Tb, and only the DFT relaxation tells the two apart. There Tb is trivalent, with its 4f electrons held in the core, so their levels are left out of the gap. The blank's layer has as many cations as this one. What HSE06 adds to the blank is taken from a blank with eight. No cell was tested for whether bonds still join the silica to the hafnia.", "check_against_measurements": "At this dose the method failed its check. With La, Al and Y, mean shifts from the blank were 0.37 V off, where predicting no shift gives 0.29, though the three came out in the measured order. From the stack with no layer, which wasn't the check's zero, they were 0.20 V off. The measured values were interpolated or scaled from other doses, and the other elements and quantities are unchecked at this one. No measured shift was compared for Tb.", "limits": "There is no silicon channel, gate metal or fixed charge, and the layer was put at the interface by hand. The potentials have no explicit long-range electrostatics. PET-MAD's energies favour large dipoles more than r²SCAN's do, so it probably exaggerates differences between layers. The slab's free faces can set its gap. The melt's height is fixed by an assumed volume for each oxide, which the added thickness mostly repeats.", "note": "This is one small glass. Its step scatters from glass to glass by 0.6 to 1.2 V, depending on the layer, so only the mean of many is a prediction. A state's shares are as our DFT code divides it among the atoms, and another division would give other shares.", "caution": "Some of these results are doubtful; see the notes after them.", "zero_of_the_shifts": "The blank only adds HfO₂ to HfO₂, which should shift nothing, yet its vacuum step lies 0.41 ± 0.05 V from that of the stack with no layer, for an unknown cause. So the zero of these shifts is unsure by about that much, and those from the blank were mostly more negative than the measured ones.", "threshold_shift_of_all_cells_V": {"mean": -0.633, "standard_error": 0.089, "cells": 128, "mean_from_the_stack_with_no_layer": -0.223}, "r2SCAN": {"vacuum_step_hafnia_less_silica_eV": -0.74, "slab_gap_eV": 4.102, "highest_filled_state_shares": {"O": 0.96, "Si": 0.0, "Hf": 0.04, "Tb": 0.0}, "lowest_empty_state_shares": {"O": 0.56, "Si": 0.05, "Hf": 0.07, "Tb": 0.32}, "threshold_shift_V": -1.065, "largest_force_left_eV_per_angstrom": 0.175, "dopants": {"Tb": {"effective_coordination_number": 5.6, "oxygen_bond_angstrom": 2.292, "share_of_its_oxygens_on_Si": 0.46, "share_of_its_oxygens_on_Hf": 0.57}}, "Si_O_Si_bridges": 37, "oxygens_on_one_Si": 21, "O_O_bonds": 0}, "structure_from_the_learned_potentials": {"cell_angstrom": [10.5, 10.5, 31.0], "elements": "O O Si O O O O Si O O O Si O O O Si O Si Si O O O O O O O Si O Si Si O O O Si O O Si O Si O Si O O O O Si O O Si O Si O O O O Si O O Si O O Si Si O O Si Si O Si Si O O O O Hf O O O O O O O O O Hf Hf O Hf Hf O O Hf O Hf O O O Hf O Hf Hf O O O O O O Hf Hf O O O Hf Hf O O Hf O Hf O O Hf O O O Hf O O O O Hf Hf O Hf O O O Hf O O O O Hf Hf O O O O Tb Tb Tb O O Tb Tb Tb O Tb O O O O Tb Tb Tb O Tb Tb O O O O O O", "tags": "100010011000011001001011001001101010111110011001111100111000010011110011221211122212221211122112112121212221221112121211222212211112221121112121111111111111111111111111111111", "positions_angstrom": [[8.152, 7.966, 11.364], [10.329, 9.98, 5.661], [3.38, 1.358, 6.364], [6.757, 5.049, 8.558], [8.957, 9.837, 9.643], [6.169, 8.656, 5.86], [4.841, 9.188, 8.043], [1.657, 8.89, 11.369], [9.814, 4.359, 13.85], [3.032, 5.545, 5.436], [8.821, 7.913, 5.737], [7.364, 7.682, 6.404], [7.902, 3.769, 6.589], [2.446, 10.196, 11.998], [4.738, 1.099, 10.375], [0.332, 0.782, 6.479], [10.494, 8.426, 7.769], [4.356, 2.126, 9.225], [10.331, 9.633, 8.858], [9.469, 2.91, 8.585], [8.966, 5.114, 9.988], [4.723, 3.605, 9.185], [6.707, 5.645, 11.134], [6.458, 9.364, 10.006], [10.488, 4.592, 6.881], [1.016, 7.548, 5.47], [9.981, 3.854, 9.868], [3.54, 8.05, 6.098], [9.413, 3.357, 7.024], [7.169, 6.908, 12.105], [8.021, 6.217, 13.291], [0.295, 0.471, 8.083], [10.102, 3.186, 11.36], [10.304, 8.426, 6.139], [2.927, 7.871, 11.277], [1.853, 0.997, 6.043], [7.909, 9.477, 10.808], [8.827, 8.665, 14.25], [5.322, 0.376, 14.674], [4.561, 3.989, 15.017], [9.619, 2.986, 12.936], [9.912, 2.078, 6.157], [6.963, 6.157, 6.1], [7.286, 3.155, 10.358], [0.907, 4.526, 9.378], [3.625, 4.202, 6.202], [1.872, 6.428, 7.601], [10.432, 1.705, 13.562], [10.388, 8.387, 13.867], [0.989, 9.28, 9.958], [7.391, 4.685, 9.971], [5.14, 0.562, 13.063], [3.558, 1.579, 7.971], [3.666, 2.724, 5.512], [3.837, 10.443, 15.183], [6.011, 8.264, 8.841], [5.843, 1.774, 15.388], [4.324, 0.111, 5.897], [2.386, 6.914, 6.117], [5.187, 4.408, 6.569], [7.48, 7.823, 8.004], [9.177, 5.779, 14.351], [4.714, 9.126, 6.442], [2.556, 3.998, 7.425], [7.713, 0.069, 11.95], [5.07, 3.001, 16.204], [3.778, 3.999, 13.573], [5.852, 7.289, 16.063], [6.7, 4.818, 6.946], [1.29, 4.928, 7.837], [5.695, 7.567, 12.377], [5.144, 7.175, 9.594], [6.398, 5.745, 25.5], [1.148, 8.499, 23.739], [0.401, 10.376, 20.476], [1.14, 5.771, 23.548], [6.885, 9.427, 17.606], [1.038, 8.43, 20.322], [10.334, 0.149, 18.578], [4.652, 8.501, 23.728], [4.65, 0.526, 23.543], [6.398, 0.495, 25.495], [2.913, 6.606, 20.692], [2.895, 5.746, 25.494], [9.9, 9.619, 24.037], [8.146, 1.782, 25.132], [2.96, 4.274, 21.867], [8.147, 7.031, 25.13], [8.152, 0.565, 21.522], [0.633, 5.399, 19.805], [8.084, 9.839, 19.867], [4.648, 1.784, 25.126], [4.646, 3.25, 23.737], [4.878, 0.524, 21.423], [0.877, 5.478, 17.099], [9.898, 8.184, 25.564], [2.691, 10.072, 18.128], [7.688, 8.186, 16.164], [6.396, 8.186, 25.552], [4.528, 5.525, 21.376], [4.648, 7.036, 25.121], [6.516, 9.816, 14.97], [6.396, 2.936, 25.561], [6.282, 4.438, 21.835], [1.144, 3.247, 23.737], [9.895, 5.742, 25.5], [8.154, 8.496, 23.739], [8.323, 0.333, 18.058], [9.893, 4.366, 24.03], [9.894, 2.934, 25.557], [1.851, 3.113, 18.988], [9.903, 4.693, 21.942], [8.001, 5.634, 21.364], [2.894, 4.367, 24.03], [9.746, 9.746, 21.984], [2.901, 8.185, 25.551], [6.57, 8.416, 19.576], [9.901, 0.493, 25.509], [6.385, 3.198, 19.71], [6.452, 9.831, 21.956], [2.895, 2.935, 25.557], [2.901, 9.618, 24.026], [8.153, 0.52, 23.552], [4.649, 5.771, 23.544], [6.296, 6.936, 20.98], [1.146, 1.782, 25.129], [2.902, 0.494, 25.494], [5.097, 9.846, 19.8], [9.261, 7.023, 20.717], [3.688, 5.736, 16.959], [3.027, 1.552, 18.738], [6.398, 4.367, 24.031], [8.144, 3.242, 23.737], [1.145, 7.033, 25.128], [7.32, 6.93, 18.222], [9.505, 8.067, 17.23], [8.145, 5.77, 23.548], [0.643, 6.621, 21.297], [1.964, 1.074, 20.521], [3.322, 9.735, 21.86], [1.143, 0.524, 23.548], [6.638, 1.871, 21.264], [6.404, 9.619, 24.026], [5.579, 5.918, 17.575], [0.4, 8.463, 12.327], [8.069, 2.517, 13.166], [7.418, 1.968, 18.555], [2.738, 2.779, 13.627], [6.252, 2.235, 11.9], [2.03, 0.829, 13.787], [8.522, 0.436, 14.132], [4.535, 2.008, 19.931], [0.065, 6.786, 14.291], [4.613, 9.521, 11.507], [0.956, 3.153, 21.057], [2.12, 6.077, 15.44], [4.828, 3.906, 12.324], [9.471, 5.999, 18.099], [0.699, 9.587, 14.623], [9.05, 0.164, 16.214], [4.775, 7.625, 18.62], [8.553, 6.009, 15.824], [2.461, 5.124, 18.641], [0.649, 9.405, 16.902], [4.344, 6.013, 11.289], [3.12, 5.484, 13.399], [4.221, 8.822, 16.72], [3.22, 8.656, 19.995], [3.883, 2.327, 17.08], [4.888, 4.822, 19.468], [6.0, 3.914, 17.196], [7.927, 4.57, 19.665], [2.316, 8.056, 16.2], [9.771, 1.652, 20.914]]}, "structure_after_r2SCAN": {"cell_angstrom": [10.5, 10.5, 31.0], "elements": "O O Si O O O O Si O O O Si O O O Si O Si Si O O O O O O O Si O Si Si O O O Si O O Si O Si O Si O O O O Si O O Si O Si O O O O Si O O Si O O Si Si O O Si Si O Si Si O O O O Hf O O O O O O O O O Hf Hf O Hf Hf O O Hf O Hf O O O Hf O Hf Hf O O O O O O Hf Hf O O O Hf Hf O O Hf O Hf O O Hf O O O Hf O O O O Hf Hf O Hf O O O Hf O O O O Hf Hf O O O O Tb Tb Tb O O Tb Tb Tb O Tb O O O O Tb Tb Tb O Tb Tb O O O O O O", "tags": "100010011000011001001011001001101010111110011001111100111000010011110011221211122212221211122112112121212221221112121211222212211112221121112121111111111111111111111111111111", "positions_angstrom": [[8.092, 7.879, 11.266], [10.329, 9.98, 5.661], [3.38, 1.358, 6.364], [6.757, 5.049, 8.558], [8.954, 9.808, 9.617], [6.169, 8.656, 5.86], [4.841, 9.188, 8.043], [1.621, 8.766, 11.309], [9.853, 4.274, 13.773], [3.032, 5.545, 5.436], [8.821, 7.913, 5.737], [7.364, 7.682, 6.404], [7.902, 3.769, 6.589], [2.429, 10.039, 11.968], [4.73, 1.048, 10.32], [0.332, 0.782, 6.479], [10.494, 8.426, 7.769], [4.347, 2.125, 9.233], [10.331, 9.633, 8.858], [9.469, 2.91, 8.585], [8.947, 5.064, 10.019], [4.723, 3.605, 9.185], [6.656, 5.545, 11.09], [6.48, 9.398, 9.967], [10.488, 4.592, 6.881], [1.016, 7.548, 5.47], [9.991, 3.836, 9.862], [3.54, 8.05, 6.098], [9.413, 3.357, 7.024], [7.116, 6.829, 12.029], [7.993, 6.111, 13.178], [0.295, 0.471, 8.083], [10.151, 3.118, 11.316], [10.304, 8.426, 6.139], [2.844, 7.7, 11.195], [1.853, 0.997, 6.043], [7.921, 9.424, 10.786], [8.767, 8.564, 14.13], [5.344, 0.077, 14.465], [4.889, 3.722, 14.802], [9.657, 2.891, 12.882], [9.912, 2.078, 6.157], [6.963, 6.157, 6.1], [7.289, 3.058, 10.268], [0.906, 4.533, 9.375], [3.625, 4.202, 6.202], [1.872, 6.428, 7.601], [10.469, 1.62, 13.503], [10.309, 8.286, 13.735], [1.008, 9.272, 9.916], [7.38, 4.601, 9.952], [5.197, 0.324, 12.873], [3.558, 1.579, 7.971], [3.666, 2.724, 5.512], [3.843, 10.202, 14.942], [6.03, 8.277, 8.829], [5.927, 1.418, 15.235], [4.324, 0.111, 5.897], [2.386, 6.914, 6.117], [5.187, 4.408, 6.569], [7.48, 7.823, 8.004], [9.141, 5.666, 14.233], [4.714, 9.126, 6.442], [2.556, 3.998, 7.425], [7.825, 0.008, 11.935], [5.085, 2.641, 16.001], [3.912, 3.838, 13.484], [5.649, 6.978, 15.802], [6.7, 4.818, 6.946], [1.29, 4.928, 7.837], [5.648, 7.466, 12.318], [5.152, 7.233, 9.624], [6.096, 5.37, 25.078], [0.845, 8.124, 23.318], [0.497, 10.112, 20.571], [0.837, 5.397, 23.126], [6.674, 9.158, 17.332], [0.802, 8.091, 20.028], [10.282, -0.231, 18.656], [4.349, 8.126, 23.306], [4.348, 0.151, 23.121], [6.096, 0.12, 25.074], [2.674, 6.276, 20.391], [2.593, 5.372, 25.072], [9.598, 9.244, 23.615], [7.844, 1.407, 24.711], [2.704, 3.923, 21.46], [7.844, 6.656, 24.708], [7.941, 0.256, 21.082], [0.441, 5.063, 19.538], [7.849, 9.343, 19.618], [4.345, 1.409, 24.704], [4.344, 2.875, 23.315], [4.616, 0.242, 21.011], [0.718, 5.492, 16.88], [9.595, 7.809, 25.143], [2.518, 9.88, 17.832], [7.461, 7.877, 15.927], [6.093, 7.812, 25.13], [4.282, 5.18, 21.002], [4.345, 6.661, 24.699], [6.481, 9.475, 14.771], [6.093, 2.561, 25.139], [6.042, 4.056, 21.402], [0.841, 2.872, 23.315], [9.592, 5.367, 25.078], [7.851, 8.121, 23.318], [8.33, -0.135, 17.909], [9.59, 3.991, 23.608], [9.592, 2.559, 25.136], [1.597, 2.866, 18.479], [9.584, 4.372, 21.559], [7.75, 5.314, 20.992], [2.592, 3.992, 23.608], [9.477, 9.343, 21.604], [2.599, 7.811, 25.129], [6.315, 8.088, 19.318], [9.599, 0.119, 25.087], [6.232, 2.853, 19.425], [6.139, 9.477, 21.535], [2.593, 2.56, 25.135], [2.598, 9.244, 23.604], [7.851, 0.145, 23.13], [4.346, 5.396, 23.122], [6.027, 6.594, 20.687], [0.844, 1.408, 24.707], [2.6, 0.12, 25.072], [4.804, 9.506, 19.42], [9.026, 6.665, 20.269], [3.56, 5.23, 16.583], [2.824, 1.341, 18.376], [6.095, 3.992, 23.609], [7.842, 2.868, 23.315], [0.842, 6.658, 24.707], [7.084, 6.647, 17.943], [9.208, 8.035, 17.11], [7.843, 5.395, 23.126], [0.401, 6.33, 20.989], [1.957, 1.029, 20.254], [2.823, 9.435, 21.432], [0.841, 0.149, 23.126], [6.32, 1.499, 21.036], [6.102, 9.244, 23.604], [5.386, 5.549, 17.294], [0.325, 8.331, 12.199], [8.113, 2.447, 13.115], [7.508, 1.446, 18.695], [2.826, 2.668, 13.609], [6.318, 2.07, 11.845], [2.051, 0.709, 13.756], [8.571, 0.358, 14.131], [4.436, 1.704, 19.444], [-0.013, 6.695, 14.166], [4.55, 9.331, 11.336], [0.72, 2.926, 20.622], [2.022, 5.923, 15.195], [4.853, 3.726, 12.16], [9.286, 5.873, 17.961], [0.644, 9.459, 14.494], [9.218, 0.168, 16.167], [4.525, 7.201, 18.303], [8.457, 5.85, 15.676], [2.285, 4.882, 18.334], [0.559, 9.17, 16.794], [4.317, 5.828, 11.197], [3.264, 5.328, 13.307], [4.221, 8.654, 16.52], [2.954, 8.284, 19.584], [3.764, 2.004, 16.666], [4.656, 4.52, 19.113], [5.952, 3.437, 17.138], [7.726, 4.272, 19.293], [2.295, 7.841, 16.054], [9.691, 1.288, 20.832]]}, "notes_on_the_results": {"known_limit": "Where our DFT code holds a lanthanide's 4f shell in the core, it uses pslibrary's PAW files with an added f projector. That projector was set by agreement with VASP, so a repeat in VASP isn't wholly independent. "}, "run_times": ["melt and quench of 2 cells with the learned potential PET-MAD, 64 runs (174 atoms): 2,714 to 5,619 s each on 4 vCPUs (AMD EPYC, Intel Xeon).", "r²SCAN relaxation in our DFT code, 128 runs (174 atoms): 144 to 793 s each on 16 vCPUs (AMD EPYC, Intel Xeon).", "HSE06 single point in our DFT code, 4 runs (174 atoms): 538 to 1,112 s each on 16 vCPUs (AMD EPYC, Intel Xeon)."]}